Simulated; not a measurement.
{"formula": "Ba3Pd2Sb4", "space_group": "C2/m", "property": "orbital make-up of the electronic states", "method": {"name": "r²SCAN+rVV10, with Löwdin's projections of the states", "program": "our DFT code", "known_error": "In our tests on 61 crystals, our DFT code and VASP agreed within 0.05 eV on a centre and 1 point on a share nine times in ten, but another choice of orbitals often changes a share by 10 to 60% of itself, and typically moves a centre by 0.1 eV, or by 0.3 for an early metal's d and 0.7 for a metal's p."}, "notes": ["Our DFT code projects the states on free atoms' orbitals, made orthogonal by Löwdin's method, and our own script averages over energy, so counts and shares are approximate.", "A shell's centre is the mean energy of the middle 80% of its filled states, over all its element's atoms, and its marks are the means around their 10% and 90% points. Its count includes its share of the bonds, so a formally empty shell has one too.", "Energies are from the Fermi level, and states are counted down to −12 eV, or −17 for Ba 5p, Sb 5s and Sb 5p. A shell may have gaps between its marks, so its centre is a mean and needn't be a level. Weight in a distant band can pull a mark far out, and the centre too.", "Densities of states are of both spins, and are converged to about 5%, except beside narrow peaks and in dips. Those at the Fermi level are averaged over about 0.1 eV, so beside a steep edge they take in its tail.", "The rest of the states lies in shells that aren't named, such as most elements' outer s, or in no orbital, as between the atoms. Most metals' empty p shells aren't projected on, so their neighbours' counts and shares take in part of that weight.", "The empty d shell of Ba is projected on for the shares, and not for the counts.", "The d shell of Ba is wide enough to take in part of the neighbours' states, so its weight at the Fermi level can be too high.", "These states are calculated without spin–orbit coupling, which would split Ba 5p and Sb 5p."], "structure": {"cell": {"a": 12.624, "b": 4.815, "c": 9.329, "beta": 97.74}, "sites": [["Ba", "2a", 0, 0, 0], ["Ba", "4i", 0.3413, 0, 0.3382], ["Pd", "4i", 0.3938, 0, 0.7126], ["Sb", "4i", 0.0645, 0, 0.3805], ["Sb", "4i", 0.2843, 0, 0.9288]], "relaxed_in": "r²SCAN+rVV10", "starting_structure": "a calculated one from the Alexandria database"}, "values": {"filled_shells": {"Ba 5p": {"electrons_per_atom": 6.0, "centre_eV": -13.57, "lower_mark_eV": -13.8, "upper_mark_eV": -13.1}, "Pd 4d": {"electrons_per_atom": 9.5, "centre_eV": -2.71, "lower_mark_eV": -3.9, "upper_mark_eV": -1.4}, "Sb 5s": {"electrons_per_atom": 1.7, "centre_eV": -9.29, "lower_mark_eV": -10.9, "upper_mark_eV": -5.4}, "Sb 5p": {"electrons_per_atom": 4.0, "centre_eV": -2.5, "lower_mark_eV": -5.4, "upper_mark_eV": -0.5}}, "states_at_the_fermi_level_per_eV_per_atom": 0.38, "mean_states_per_eV_per_atom_in_ranges_from_the_fermi_level": {"−1.5 to 0 eV": 0.65, "−0.3 to 0 eV": 0.56, "0 to 0.3 eV": 0.24, "0 to 1.5 eV": 0.3}, "shares_at_the_fermi_level_percent": {"Sb 5p": 52, "Ba 5d": 22, "Pd 4d": 19, "Sb 5s": 2, "the rest": 5}, "states_at_the_fermi_level_per_eV_per_atom_of_its_element": {"Ba 5d": 0.25, "Pd 4d": 0.32, "Sb 5s": 0.019, "Sb 5p": 0.44}}, "ground_state": {"method": "r²SCAN+rVV10", "program": "our DFT code", "energy_above_hull_meV_per_atom": 14, "magnetic_order": "none"}, "notes_on_the_results": {"notes": ["Within 1.5 eV of the Fermi level the density of states, per eV and atom and averaged over about 0.1 eV, is highest (1.01) at −0.90 eV. Within 1.5 eV of the Fermi level it is lowest (0.14) at +0.35 eV."]}, "run_times": {"this_property": ["Our DFT code, r²SCAN+rVV10 single point with density of states, 2 runs (9 atoms, 256 k-points, 1,575-point k-mesh for the density of states): 52 to 74 s each on 16 vCPUs (AMD EPYC).", "Of these, the runs added for the analysis of the shells (methods run: r²SCAN+rVV10) used 14 vCPU-minutes.", "Of these, the runs added for the analysis of the Fermi level (methods run: r²SCAN+rVV10) used 20 vCPU-minutes.", "A calculation may also rest on runs that weren't added for it."]}}